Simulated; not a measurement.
{"formula": "MnZr2TaO8", "space_group": "C2/m", "property": "phonon spectrum", "method": {"name": "harmonic phonons by finite displacements in r²SCAN+U", "program": "The DFT code for the forces and phonopy 4.13 for the dynamical matrices, with our own scripts for the force constants, their interpolation and the sums", "known_error": "In our tests of r²SCAN on magnetic insulators, mostly with a U, the highest optical frequency at Γ, without any longitudinal shift, was typically 1% from the measured one and at worst 35% (17 crystals), and the entropy, which lacks the spins' part, up to 22% too low (4). Those tests had phonopy's usual interpolation, and not this one, which hasn't been tested against measurement. It's least sure for the softest sound waves, which it can make too stiff or too soft, and so for the displacements, above all in layers, chains or molecules."}, "notes": ["The force constants are from frozen waves at 6 distinct wavevectors, on a superlattice that is at least 9 Å across.", "The LO–TO splitting is from Born charges and ε∞ found by perturbation theory with PBEsol+U, on the crystal as relaxed in PBEsol+U, with a U of 3.9 eV on Mn, so the longitudinal modes and the highest frequency are less sure than the rest.", "On a superlattice under 10 Å across the displacements may be off by 5% or more, since it has few of the long waves on which they rest.", "The sums over the modes are given whether or not the crystal survives to each temperature, and leave out anharmonicity, thermal expansion and the spins' part.", "An instability between the calculated wavevectors could be missed, as could a weak one to a uniform strain.", "The Debye temperature is that of a Debye spectrum with the same mean frequency, and can lie far from the usual one, which rests on the sound waves.", "Wavevectors q are in the reciprocal axes of the conventional cell.", "The values leave out spin–orbit coupling.", "The remaining notes are on the crystal's structure and ground state.", "In our tests on oxides, the gap in r²SCAN with a U missed measured ones by 0.5 eV on average, and was about as often too wide as too narrow.", "r²SCAN+U can choose the wrong magnetic order, or give one to a crystal that really has none."], "caution": "The crystal's structure or ground state is in some doubt; see the notes after the results.", "values": {"has_imaginary_modes": false, "highest_frequency_cm-1": 848, "optical_frequencies_at_gamma_cm-1": [89, 106, 117, 131, 165, 179, 199, 216, 221, 260, 284, 286, 292, 295, 321, 336, 350, 364, 396, 398, 424, 429, 464, 474, 479, 481, 519, 531, 560, 635, 657, 693, 848], "frequencies_at_zone_boundary_cm-1": {"q = (1, 0, 0)": [33, 53, 64, 85, 100, 118, 146, 182, 207, 221, 234, 244, 255, 258, 269, 307, 315, 318, 332, 344, 360, 377, 383, 441, 443, 456, 487, 489, 490, 494, 523, 528, 645, 702, 783, 832], "q = (1/2, 1/2, 0)": [45, 89, 110, 112, 142, 144, 151, 156, 194, 210, 218, 227, 231, 269, 283, 294, 305, 350, 355, 362, 370, 381, 400, 404, 438, 447, 476, 521, 539, 561, 568, 575, 633, 675, 784, 838], "q = (1, 0, 1/2)": [46, 62, 100, 122, 127, 173, 179, 191, 220, 224, 249, 250, 251, 258, 262, 312, 322, 325, 332, 341, 368, 381, 417, 425, 433, 447, 453, 460, 467, 514, 524, 550, 648, 725, 760, 827], "q = (0, 0, 1/2)": [48, 64, 100, 112, 142, 156, 177, 192, 204, 206, 230, 237, 256, 258, 263, 267, 296, 345, 350, 358, 374, 393, 420, 425, 438, 440, 481, 515, 516, 535, 547, 635, 654, 666, 747, 841], "q = (1/2, 1/2, 1/2)": [80, 118, 128, 140, 145, 159, 172, 182, 190, 200, 218, 228, 239, 269, 285, 290, 306, 308, 337, 359, 366, 382, 384, 442, 445, 451, 484, 502, 523, 558, 569, 589, 633, 716, 738, 828]}, "dispersion_cm-1": {"(ζ, 0, 0)": {"ζ = 0": [0, 0, 0, 89, 117, 123, 136, 165, 184, 199, 221, 260, 284, 286, 290, 295, 319, 336, 339, 350, 364, 396, 408, 425, 429, 474, 479, 481, 519, 531, 558, 635, 657, 658, 765, 848], "ζ = 1/2*": [50, 57, 74, 94, 115, 145, 159, 167, 190, 219, 230, 237, 254, 266, 285, 299, 334, 337, 338, 350, 359, 395, 400, 424, 443, 463, 482, 493, 502, 531, 552, 579, 649, 671, 782, 840], "ζ = 1": [33, 53, 64, 85, 100, 118, 146, 182, 207, 221, 234, 244, 255, 258, 269, 307, 315, 318, 332, 344, 360, 377, 383, 441, 443, 456, 487, 489, 490, 494, 523, 528, 645, 702, 783, 832]}, "(0, ζ, 0)": {"ζ = 0": [0, 0, 0, 89, 106, 117, 131, 165, 179, 213, 216, 260, 282, 286, 288, 292, 295, 321, 336, 364, 375, 396, 398, 424, 429, 464, 474, 481, 519, 530, 560, 635, 657, 693, 741, 848], "ζ = 1/2*": [54, 81, 95, 113, 122, 142, 147, 170, 192, 200, 222, 235, 256, 261, 271, 293, 312, 337, 348, 363, 370, 392, 397, 406, 434, 442, 473, 491, 519, 540, 560, 590, 633, 694, 779, 840], "ζ = 1": [33, 53, 64, 85, 100, 118, 146, 182, 207, 221, 234, 244, 255, 258, 269, 307, 315, 318, 332, 344, 360, 377, 383, 441, 443, 456, 487, 489, 490, 494, 523, 528, 645, 702, 783, 832]}, "(0, 0, ζ)": {"ζ = 0": [0, 0, 0, 89, 108, 117, 131, 165, 197, 199, 221, 235, 260, 284, 288, 295, 307, 336, 350, 364, 379, 396, 424, 429, 462, 474, 479, 481, 519, 531, 551, 635, 643, 657, 726, 848], "ζ = 1/4*": [39, 50, 89, 97, 108, 131, 166, 183, 200, 202, 218, 234, 236, 279, 280, 298, 317, 322, 353, 360, 377, 394, 424, 427, 448, 456, 476, 500, 526, 527, 550, 634, 651, 660, 736, 845], "ζ = 1/2": [48, 64, 100, 112, 142, 156, 177, 192, 204, 206, 230, 237, 256, 258, 263, 267, 296, 345, 350, 358, 374, 393, 420, 425, 438, 440, 481, 515, 516, 535, 547, 635, 654, 666, 747, 841]}}, "density_of_states": {"bin_width_cm-1": 50, "percent_of_modes": [0, 7, 9, 9, 10, 9, 8, 10, 8, 7, 7, 4, 3, 2, 2, 2, 3]}, "mean_frequency_cm-1": 357, "mean_frequency_by_element_cm-1": {"Mn": 253, "Zr": 212, "Ta": 165, "O": 430}, "debye_temperature_of_the_mean_frequency_K": 684, "widest_gap_cm-1": 41, "branch_groups": [{"branches": 35, "range_cm-1": [0, 786], "kinetic_energy_percent": {"O": 66, "Zr": 17}}, {"branches": 1, "range_cm-1": [827, 848], "kinetic_energy_percent": {"O": 98}}], "zero_point_energy_meV_per_atom": 66.3, "vibrational_free_energy_meV_per_atom": {"50 K": 66, "100 K": 65, "200 K": 56, "298 K": 40, "600 K": -46, "1000 K": -215}, "vibrational_entropy_J_per_K_mol_atoms": {"50 K": 1.2, "100 K": 4.5, "200 K": 12.3, "298 K": 19.2, "600 K": 34.2, "1000 K": 46.3}, "isochoric_heat_capacity_J_per_K_mol_atoms": {"50 K": 2.6, "100 K": 7.5, "200 K": 15.2, "298 K": 19.1, "600 K": 23.1, "1000 K": 24.3}, "isochoric_specific_heat_at_298_K_J_per_g_K": 0.42, "mean_on_site_force_constant_N_per_m": {"Mn": 255, "Zr": 324, "Ta": 431, "O": 205}, "rms_displacement_along_one_axis_at_298_K_Å": {"Mn": 0.068, "Zr": 0.07, "Ta": 0.064, "O": 0.079}, "rms_displacement_along_one_axis_at_0_K_Å": {"Mn": 0.039, "Zr": 0.035, "Ta": 0.029, "O": 0.056}, "rms_displacement_by_axis_at_298_K_Å": {"Mn": {"a": 0.078, "b": 0.058, "c": 0.068}, "Zr": {"a": 0.072, "b": 0.082, "c": 0.053}, "Ta": {"a": 0.069, "b": 0.057, "c": 0.065}, "O": {"a": 0.083, "b": 0.081, "c": 0.075}}}, "structure": {"cell": {"a": 6.813, "b": 6.64, "c": 6.401, "beta": 92.61}, "sites": [["Mn", "2a", 0, 0, 0], ["Zr", "4i", 0.4939, 0, 0.2451], ["Ta", "2c", 0, 0, 0.5], ["O", "4g", 0, 0.2953, 0], ["O", "4h", 0, 0.2986, 0.5], ["O", "4i", 0.1769, 0, 0.252], ["O", "4i", 0.205, 0, 0.7226]], "relaxed_in": "r²SCAN+U (U = 1.7 eV on Mn)", "starting_structure": "a calculated one from the Alexandria database"}, "ground_state": {"method": "r²SCAN+U", "program": "dft", "energy_above_hull_meV_per_atom": 56, "magnetic_order": "ferromagnetic", "kind_of_order_is_decided_in_this_method": false}, "notes_on_the_results": {"notes": ["For the interpolation, each force constant, apart from the dipoles' part, which is summed by Ewald's method, is shared among its pair's periodic images, with weights that fall as the seventh power of their distance, and the shares are then adjusted to meet Born and Huang's conditions of rotational invariance and zero stress. That leaves the modes at the superlattice's own wavevectors as they were calculated.", "The optical frequencies at Γ are without the shift of the longitudinal modes, which takes none above the highest.", "The zone's boundary is listed only where a wave doubles the cell. The softest mode there has 71% of its kinetic energy on Zr and 29% on O, and moves the atoms mostly along b. Zr moves furthest.", "The forces are those of its calculated ferromagnetic order at 0 K.", "The dispersion's lines are in the reciprocal axes of the conventional cell, and run from Γ up to the wave that doubles the primitive cell. A point with * is interpolated, which is least sure for the lowest branches, and can make a real mode imaginary, or an imaginary one real. At ζ = 0 the longitudinal modes have their shift for that direction. On a superlattice under 10 Å across, a low mode with * can be off by half or more, as one was in our test of HfVGe.", "The remaining notes are on the crystal's structure and ground state.", "The magnetic order is undecided, since the lowest states are too close to rank with confidence."]}, "run_times": {"this_property": ["r²SCAN+U single point, 104 runs (spin-polarised): from 12 s (12 atoms, 192 k-points) to 49 s (24 atoms, 96 k-points) on 16 vCPUs, summing to 56 min.", "PBEsol+U single point, 5 runs (12 atoms, spin-polarised): from 7 s (32 k-points, light settings) to 29 s (256 k-points) on 4 vCPUs (AMD EPYC), summing to 66 s.", "PBEsol+U search for the lowest filling of the orbitals, 2 runs (12 atoms, 18 k-points, spin-polarised, light settings): 4 to 5 s each on 4 vCPUs (AMD EPYC).", "PBEsol+U relaxation (12 atoms, 64 k-points, spin-polarised, 7 steps): 25 s on 4 vCPUs (AMD EPYC).", "PBEsol+U single point with band energies, 3 runs (12 atoms, 256 k-points, spin-polarised): from 11 s (bands at 61 k-points) to 17 s (bands at 150 k-points) on 16 vCPUs, summing to 41 s.", "PBEsol+U DFPT permittivity and Born charges with their ground state (12 atoms, 150 k-points, further k-points of its own for the field's response, spin-polarised): 43 s on 16 vCPUs (AMD EPYC).", "phonopy, phonon spectrum and thermal properties from given force constants (12 atoms): 11 s on 4 vCPUs (Intel Xeon).", "phonopy, phonon spectrum and thermal properties from given force constants (12 atoms): 25 s on 1 vCPU (Intel Xeon).", "phonopy, phonon density of states from given force constants (12 atoms): 10 s on 1 vCPU (Intel Xeon).", "phonopy, phonon dispersion from given force constants (12 atoms): 1 s on 1 vCPU (Intel Xeon).", "Together these used 15 vCPU-hours."]}}